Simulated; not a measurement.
{"material": "Zn0.67Mg0.33O with Hf on 2.08% of the cation sites and compensating vacancies on 2.08% of the cation sites, stress-free", "wanted": "its permittivity, stiffness and piezoelectric constants", "series": ["Zn0.67Mg0.33O with 1 X on cation sites and 1 cation vacancy, in a cell of 48 formula units, stress-free: the element X changes", "Zn0.67Mg0.33O with n Hf on cation sites and n cation vacancies, in a cell of 48 formula units, stress-free: the number n changes"], "method": "Plane-wave PAW DFT in our DFT code, at 0 K, in a neutral periodic cell of 48 formula units, Zn30Mg16HfO48, with a smooth cutoff centred at 570 eV (510 in HSE06). Structures were searched with the learned potential PET-MAD, and relaxed on the forces of r²SCAN+rVV10. The cations are in one fixed quasi-random arrangement. Vacancies and guest anions are on the lowest sites that a search of the stress-free phase found. The cell's a and c are relaxed, and it keeps its hexagonal shape. Values in r²SCAN, PBEsol, LDA and HSE06 are each relaxed again in that functional, on its own lattice. Gaps are between the last filled and the first empty level on four k-points that include Γ, after a search for lower electronic states. Optical permittivities and Born charges are by perturbation theory, on k-points that our DFT code refines. The ions' harmonic response, the stiffness and the Berry phases are by finite differences on a shifted 2×2×2 k-mesh, and in HSE06 on those four points.", "definitions": "Permittivities are relative and at fixed strain, stiffnesses are at fixed field, and piezoelectric constants are the proper ones. All are those of one domain, with no part from moving walls, hopping defects or a change of phase. Axis 3 is c, from a cation to the anion that it bonds along c, and the tensors are averaged about it. d33f = e33/C33 and e31f = e31 − e33·C13/C33 are a clamped film's, kt² = e33²/(e33² + ε₀·ε33·C33), and the sound speed is the longitudinal one at open circuit. The effective polar frequency is that at which one vibration with all the Born charges' strength would give the ions' part of the permittivity. The shifts are means along axis 3, for a field or a strain along it, and linearity is tested only there. Coordinations are Hoppe's effective ones.", "known_errors": ["Mean errors of r²SCAN+rVV10 against measurements at room temperature, with marks that were set beforehand: undoped wurtzites' stiffness, 5% on 15 values (mark 10%); undoped wurtzites' piezoelectric constants, 17% on 6 values (mark 20%); undoped wurtzites' static permittivity, 8% on 5 values (mark 15%); d33 in wurtzite alloys other than AlScN, 57% on 4 values (mark 30%), which misses; their gain in d33, 37% on 6 changes with doping (mark 50%); wurtzites' optical permittivity, 12% on 11 values (mark 10%) and 37% on 5 changes with doping (mark 50%), which misses.", "For ZnO and its alloys alone, the sizes were off by these amounts: static permittivity +12 to +18% (2 values); constants e +9 to +43% (3 values); constants d +71 to +122% (2 values); stiffness −19 to +14% (5 values); optical permittivity +13 to +20% (7 values).", "Most alloys' measured values are films' or resonators', and laboratories differ by up to about half, so that error may not all be the method's. Strained films, GaN's piezoelectric constants and hosts other than AlN, GaN and ZnO weren't checked against measurements.", "Against denser k-meshes, in three alloys, the semilocal permittivities, stiffnesses and e33 moved by 0.2% at most, and the shears' e by under 2%.", "In 8 polar cells VASP, along our DFT code's patterns of shifts, differed on average by 12.6% in the ions' part of ε33, 1.2% in e33 and 0.3% in C33.", "In 12 nitride alloys, the standard deviation between two or three quasi-random arrangements was 0 to 8% in e33, 1 to 12% in d33f and 0 to 5% in ε33."], "phases": {"wurtzite": {"static_permittivity_33": {"r²SCAN+rVV10": 9.83, "r²SCAN": 9.62, "PBEsol": 10.44, "LDA": 9.98, "HSE06": 9.16}, "static_permittivity_11": {"r²SCAN+rVV10": 7.33, "r²SCAN": 7.42, "PBEsol": 8.05, "LDA": 7.64, "HSE06": 7.14}, "optical_permittivity_33": {"r²SCAN+rVV10": 3.71, "r²SCAN": 3.68, "PBEsol": 4.16, "LDA": 4.07, "HSE06": 3.38}, "optical_permittivity_11": {"r²SCAN+rVV10": 3.63, "r²SCAN": 3.6, "PBEsol": 4.06, "LDA": 3.97, "HSE06": 3.31}, "e33_C_per_m2": {"r²SCAN+rVV10": 1.93, "r²SCAN": 1.74, "PBEsol": 1.73, "LDA": 1.85, "HSE06": 1.6}, "e31_C_per_m2": {"r²SCAN+rVV10": -0.6, "r²SCAN": -0.56, "PBEsol": -0.57, "LDA": -0.61, "HSE06": -0.51}, "e15_C_per_m2": {"r²SCAN+rVV10": -0.41, "r²SCAN": -0.4, "PBEsol": -0.4, "LDA": -0.43, "HSE06": -0.37}, "d33_pm_per_V": {"r²SCAN+rVV10": 36.3, "r²SCAN": 25.9, "PBEsol": 27.5, "LDA": 30.5, "HSE06": 20.0}, "d31_pm_per_V": {"r²SCAN+rVV10": -13.9, "r²SCAN": -10.2, "PBEsol": -10.9, "LDA": -12.1, "HSE06": -7.8}, "d15_pm_per_V": {"r²SCAN+rVV10": -9.5, "r²SCAN": -9.0, "PBEsol": -9.9, "LDA": -10.1, "HSE06": -7.7}, "d33f_pm_per_V": {"r²SCAN+rVV10": 14.4, "r²SCAN": 11.9, "PBEsol": 12.35, "LDA": 12.62, "HSE06": 10.35}, "e31f_C_per_m2": {"r²SCAN+rVV10": -2.12, "r²SCAN": -1.76, "PBEsol": -1.77, "LDA": -1.98, "HSE06": -1.5}, "thickness_coupling_kt2_percent": {"r²SCAN+rVV10": 24.2, "r²SCAN": 19.6, "PBEsol": 18.8, "LDA": 20.9, "HSE06": 16.9}, "C33_GPa": {"r²SCAN+rVV10": 134, "r²SCAN": 146, "PBEsol": 140, "LDA": 147, "HSE06": 154}, "C11_GPa": {"r²SCAN+rVV10": 198, "r²SCAN": 196, "PBEsol": 187, "LDA": 202, "HSE06": 198}, "C12_GPa": {"r²SCAN+rVV10": 121, "r²SCAN": 116, "PBEsol": 112, "LDA": 124, "HSE06": 111}, "C13_GPa": {"r²SCAN+rVV10": 106, "r²SCAN": 101, "PBEsol": 98, "LDA": 109, "HSE06": 96}, "C44_GPa": {"r²SCAN+rVV10": 43, "r²SCAN": 44, "PBEsol": 41, "LDA": 42, "HSE06": 47}, "sound_speed_along_c_km_per_s": {"r²SCAN+rVV10": 6.03, "r²SCAN": 6.14, "PBEsol": 5.99, "LDA": 6.09, "HSE06": 6.24}, "gap_eV": {"r²SCAN+rVV10": 1.86, "r²SCAN": 1.87, "PBEsol": 1.29, "LDA": 1.41, "HSE06": 3.03}, "lattice_constants_A": {"r²SCAN+rVV10": [3.267, 5.075], "r²SCAN": [3.272, 5.106], "PBEsol": [3.27, 5.108], "LDA": [3.231, 5.042], "HSE06": [3.279, 5.124]}, "what_explains_them_in_r²SCAN+rVV10": {"c_over_a": 1.554, "mean_u": 0.3989, "least_and_most_buckling_of_a_column_A": [0.03, 0.57], "volume_per_cation_site_A3": 23.45, "density_g_per_cm3": 4.864, "by_element": {"Zn": {"coordination": 4.0, "bond_A": 1.971, "bader_charge_e": 1.28, "born_charge_11_33_e": [2.01, 2.05], "shift_against_O_pm_per_MV_per_cm": 0.33, "shift_against_O_pm_per_percent_of_strain": 1.25}, "Mg": {"coordination": 4.0, "bond_A": 1.964, "bader_charge_e": 1.74, "born_charge_11_33_e": [1.89, 2.01], "shift_against_O_pm_per_MV_per_cm": 0.48, "shift_against_O_pm_per_percent_of_strain": 2.27}, "Hf": {"coordination": 4.7, "bond_A": 2.022, "bader_charge_e": 2.61, "born_charge_11_33_e": [3.81, 4.71], "shift_against_O_pm_per_MV_per_cm": 0.5, "shift_against_O_pm_per_percent_of_strain": 2.35}, "O": {"coordination": 3.9, "bond_A": 1.97, "bader_charge_e": -1.43, "born_charge_11_33_e": [-1.97, -2.05]}}, "vacancies'_and_guest_anions'_sites": [{"what": "cation vacancy", "bonded_sites": ["O", "O", "O", "O"], "nearest_dopant_A": 5.1}], "effective_polar_frequency_11_33_per_cm": [437, 355], "ions'_part_of_the_permittivity_33": {"linear": 6.12, "between fields of ±1 MV/cm": 6.12}, "with_the_ions_clamped": {"e33_C_per_m2": -0.41, "C33_GPa": 282}, "ions'_part_of_e33_C_per_m2": {"linear": 2.34, "between strains of ±0.5%": 2.35}}}}, "changes": {"from": "ZnO with Mg on 33.3% of the cation sites, stress-free", "the wurtzite phase's static permittivity along c": {"r²SCAN+rVV10": 1.61, "r²SCAN": 1.3, "PBEsol": 1.42, "LDA": 1.49, "HSE06": 1.1, "methods_agree_on_the_sign": "yes"}, "the wurtzite phase's e33, in C/m²": {"r²SCAN+rVV10": 0.48, "r²SCAN": 0.35, "PBEsol": 0.35, "LDA": 0.4, "HSE06": 0.29, "methods_agree_on_the_sign": "yes"}, "the wurtzite phase's d33 with its plane clamped, in pm/V": {"r²SCAN+rVV10": 7.05, "r²SCAN": 4.86, "PBEsol": 5.09, "LDA": 5.6, "HSE06": 3.7, "methods_agree_on_the_sign": "yes"}, "the wurtzite phase's thickness coupling kt², in %": {"r²SCAN+rVV10": 11.4, "r²SCAN": 7.9, "PBEsol": 7.6, "LDA": 9.0, "HSE06": 6.0, "methods_agree_on_the_sign": "yes"}, "the wurtzite phase's C33, in GPa": {"r²SCAN+rVV10": -63, "r²SCAN": -51, "PBEsol": -50, "LDA": -59, "HSE06": -44, "methods_agree_on_the_sign": "yes"}}, "r²SCAN+rVV10_structure_of_the_wurtzite_phase": {"cell_A": [[9.8, 0.0, 0.0], [0.0, 11.316, 0.0], [0.0, 0.0, 10.15]], "fractional_positions": {"Zn": "0.0004 0.9994 0.0003; 0.1703 0.2462 0.0003; 0.0001 0.1649 0.2503; 0.9986 0.0014 0.5011; 0.1653 0.2523 0.5037; 0.9998 0.1718 0.7525; 0.1719 0.4165 0.7524; 0.1681 0.9219 0.2596; 0.9999 0.4998 0.5159; 0.1683 0.9264 0.7440; 0.3351 0.1672 0.2551; 0.5022 0.4175 0.2530; 0.5020 0.2498 0.5043; 0.3358 0.5026 0.0060; 0.4921 0.7494 0.0003; 0.5005 0.9169 0.2514; 0.5026 0.7499 0.5032; 0.5003 0.9143 0.7531; 0.8307 0.2474 0.0007; 0.6650 0.1660 0.2532; 0.6673 0.9981 0.5055; 0.8337 0.2511 0.5032; 0.6665 0.1678 0.7528; 0.8340 0.4188 0.7516; 0.6632 0.4992 0.0026; 0.8287 0.9236 0.2550; 0.6697 0.5005 0.5027; 0.8342 0.7466 0.5159; 0.6722 0.6661 0.7520; 0.8361 0.9184 0.7500", "Mg": "0.1698 0.4108 0.2511; 0.0006 0.4959 0.9839; 0.1534 0.7459 0.9201; 0.1589 0.7480 0.5204; 0.3290 0.9971 0.0025; 0.4983 0.2505 0.0027; 0.3346 0.9994 0.5014; 0.3357 0.1665 0.7522; 0.5023 0.4165 0.7529; 0.3379 0.6696 0.2608; 0.3332 0.4975 0.5007; 0.3424 0.6620 0.7439; 0.6653 0.0004 0.9980; 0.8312 0.4114 0.2518; 0.8292 0.7524 0.9836; 0.6617 0.6683 0.2509", "Hf": "0.0018 0.6692 0.2213", "O": "0.9998 0.9972 0.1976; 0.1676 0.2468 0.1962; 0.0000 0.1676 0.4451; 0.1652 0.4181 0.4437; 0.9990 0.0061 0.6950; 0.1699 0.2482 0.6977; 0.9998 0.1675 0.9479; 0.1712 0.4147 0.9512; 0.0012 0.4937 0.1932; 0.1733 0.7536 0.2114; 0.9985 0.6653 0.4287; 0.1662 0.9140 0.4547; 0.0035 0.4916 0.7053; 0.1784 0.7557 0.7154; 0.0007 0.6673 0.0072; 0.1640 0.9177 0.9425; 0.3330 0.0009 0.1977; 0.4999 0.2515 0.1962; 0.3336 0.1669 0.4495; 0.5019 0.4166 0.4478; 0.3390 0.0032 0.6938; 0.5002 0.2513 0.6993; 0.3359 0.1633 0.9459; 0.4985 0.4158 0.9469; 0.3325 0.5033 0.2037; 0.4983 0.7505 0.1969; 0.3293 0.6671 0.4561; 0.5008 0.9165 0.4458; 0.3382 0.4965 0.6928; 0.5052 0.7494 0.6964; 0.3303 0.6641 0.9396; 0.4977 0.9166 0.9486; 0.6645 0.0011 0.1925; 0.8327 0.2473 0.1967; 0.6676 0.1652 0.4474; 0.8360 0.4176 0.4444; 0.6658 0.0015 0.6995; 0.8316 0.2506 0.6969; 0.6634 0.1668 0.9481; 0.8301 0.4154 0.9498; 0.6699 0.5018 0.1989; 0.8261 0.7547 0.1918; 0.6691 0.6669 0.4436; 0.8336 0.9135 0.4475; 0.6664 0.4997 0.6969; 0.8313 0.7543 0.7047; 0.6623 0.6659 0.9501; 0.8323 0.9196 0.9469"}}, "run_times": ["one phase's search with PET-MAD, and its r²SCAN+rVV10 relaxations in our DFT code, 2 runs (95 atoms): 396 to 494 s each on 8 vCPUs (Intel Xeon).", "r²SCAN+rVV10 relaxations and responses to fields and strains, for 1 phase, in our DFT code (95 atoms): 121 s on one H100.", "the phases relaxed again in r²SCAN, in our DFT code, with steps from PET-MAD (95 atoms): 41 s on 8 vCPUs (AMD EPYC).", "r²SCAN relaxations and responses to fields and strains, for 1 phase, in our DFT code (95 atoms): 76 s on one H100.", "the phases relaxed again in PBEsol, in our DFT code, with steps from PET-MAD (95 atoms): 39 s on 8 vCPUs (AMD EPYC).", "PBEsol relaxations and responses to fields and strains, for 1 phase, in our DFT code (95 atoms): 70 s on one H100.", "the phases relaxed again in LDA, in our DFT code, with steps from PET-MAD (95 atoms): 33 s on 8 vCPUs (AMD EPYC).", "LDA relaxations and responses to fields and strains, for 1 phase, in our DFT code (95 atoms): 63 s on one H100.", "HSE06 relaxations and responses to fields and strains, for 1 phase, in our DFT code (95 atoms): 249 s on one H100."]}